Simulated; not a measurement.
{"formula": "Mg2Si", "space_group": "Fm-3m", "property": "relaxed structure and ground state", "method": {"name": "HSEsol", "program": "dft", "in_general": "The crystal is relaxed with density functional theory in a plane-wave PAW code, using HSEsol, a hybrid of PBEsol with a quarter of exact exchange at short range, with spin. DFT starts from a learned potential's guess (PET-MAD or PET-OMat) where that lies near the starting structure, and from the starting structure too where the guess goes far. A few collinear magnetic orders are tried wherever a moment survives, and the relaxation keeps the starting symmetry unless such an order lowers it. All this is at 0 K, for perfectly ordered crystals, without zero-point energy, spin–orbit coupling, a Hubbard U or long-range dispersion forces. Here r²SCAN relaxes each crystal first and searches its magnetic orders. HSEsol then relaxes it again on a coarser k-mesh, and its energy is corrected to the usual mesh by the change that r²SCAN shows between the two. In HSE06, where we tested it, that leaves an error of about 2 meV per atom in an insulator, and up to 20 in a metal. Where both functionals give a crystal no moments and a gap of over 0.15 eV, and r²SCAN shows that the coarser mesh displaces its structure, that is corrected in the same way.", "caveats": ["HSEsol keeps HSE06's screening length, which HSE06's authors chose partly by its agreement with 13 solids' measured band gaps, and this crystal may have been among them."]}, "structure": {"cell": {"a": 6.31}, "sites": [["Mg", "8c", 0.25, 0.25, 0.25], ["Si", "4a", 0, 0, 0]], "relaxed_in": "HSEsol", "starting_structure": "a measured one from the Crystallography Open Database", "before_relaxation": {"space_group": "Fm-3m", "cell": {"a": 6.35}, "sites": [["Mg", "8c", 0.25, 0.25, 0.25], ["Si", "4a", 0, 0, 0]]}}, "values": {"volume_Å3_per_atom": 20.94, "density_g_per_cm3": 2.03, "formation_energy_eV_per_atom": -0.187, "band_gap_eV": 0.5, "least_direct_gap_eV": 2.56, "magnetic_order": "none"}, "measured": ["Measured at an unlisted temperature: a = 6.350 Å (Zeitschrift für Metallkunde 66, 605, 1975; COD 1537740). The relaxed volume is 1.9% smaller."], "notes_on_the_results": {"notes": ["Relaxed Mg₂Si: space group Fm-3m, 3 atoms in the primitive cell, 20.94 Å³ per atom, 2.03 g/cm³", "Neighbours: Mg has 4 Si at 2.73 Å and 6 Mg at 3.16 Å. Si has 8 Mg at 2.73 Å [cube].", "Formation energy: −0.187 eV per atom, from hcp Mg (space group P6_3/mmc) and Si (space group Fd-3m).", "Magnetism: no moments.", "r²SCAN had relaxed the crystal to 21.22 Å³ per atom.", "Band gap (HSEsol): 0.50 eV, indirect, from Γ to X. The least direct gap is 2.56 eV, at Γ. On this structure r²SCAN's gap is 0.43 eV, and its least direct gap is 2.48 eV."]}, "run_times": {"this_calculation": ["r²SCAN single point, 4 runs (3 atoms): from 1 s (864 k-points) to 2 s (9×9×9 k-mesh) on 4 vCPUs, summing to 6 s.", "r²SCAN relaxation (3 atoms, 7×7×7 k-mesh, 4 steps): 2 s on 4 vCPUs (Intel Xeon 6975P-C).", "HSEsol relaxation (3 atoms, 5×5×5 k-mesh, 4 steps): 9 s on 16 vCPUs (Intel Xeon).", "r²SCAN single point with band energies, 4 runs (3 atoms, 7×7×7 k-mesh): from 1 s (bands at 17 k-points) to 2 s (bands at 72 k-points) on 4 vCPUs (Intel Xeon), summing to 5 s.", "HSEsol single point with band energies (3 atoms, 6×6×6 k-mesh, bands at 1 k-point): 3 s on 16 vCPUs (Intel Xeon).", "Together these used 4.1 vCPU-minutes."]}}